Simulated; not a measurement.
{"formula": "AgPd(SO4)2", "space_group": "C2/m", "property": "altermagnetism and spin splitting", "method": {"name": "r²SCAN", "program": "dft", "known_error": "Its classing of a given order agreed with a second analysis for all 137 antiferromagnets in our tests, so it is as sure as the calculated order and structure."}, "notes": ["These values belong to the calculated collinear order, which may well not be the real one, and another order would have others.", "In the calculated order, spins are opposed in all of the Pd–Pd pairs at 4.88 Å and in none at 5.16 Å. The real crystal's pattern can be another.", "The remaining notes are on the crystal's structure and ground state.", "r²SCAN can choose the wrong magnetic order, or give one to a crystal that really has none."], "caution": "The crystal's structure or ground state is in some doubt; see the notes after the results.", "values": {"is_altermagnet": false, "largest_spin_moment_within_a_sphere_μB": 0.68}, "structure": {"cell": {"a": 8.281, "b": 5.158, "c": 7.241, "beta": 88.09}, "sites": [["Ag", "2a", 0, 0, 0], ["Pd", "2c", 0, 0, 0.5], ["S", "4i", 0.3614, 0, 0.7185], ["O", "4i", 0.2643, 0, 0.5548], ["O", "4i", 0.2767, 0, 0.8966], ["O", "8j", 0.0286, 0.2629, 0.2872]], "relaxed_in": "r²SCAN", "starting_structure": "a calculated one, made by putting other elements into a structure from the Materials Project or the Crystallography Open Database and relaxing it with the learned potential PET-OMat"}, "ground_state": {"method": "r²SCAN", "program": "dft", "energy_above_hull_meV_per_atom": 0, "magnetic_order": "antiferromagnetic"}, "notes_on_the_results": {"notes": ["It isn't an altermagnet, since a translation takes one spin's atoms to the other's, which makes the two spins' bands the same at every k-point. None of the orders that were searched is one.", "The remaining notes are on the crystal's structure and ground state.", "Without a U, the gap in r²SCAN of a compound with moments on an open d shell can be several times too narrow."]}}